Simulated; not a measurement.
{"compound": "C2H9B3Cl2N4", "formula": "C2H9B3Cl2N4", "g_per_mol": 192.5, "smiles": "CN(C)B1NB(Cl)NB(Cl)N1", "crystal": "The start is a measured structure (at 173 K, Rodriguez and Borek, 2007, doi:10.1107/S1600536807018995; COD 2213317). As it's used here, it's in P-1 and is made of molecules, with 4 C2H9B3Cl2N4 in a primitive cell.", "method": "Plane-wave PAW DFT in VASP 6.6.1, at 520 eV, without spin–orbit coupling. rev-vdW-DF2 relaxed the crystal, with its cell and in its starting symmetry unless a mode at Γ proved clearly unstable, and the free molecule. r²SCAN-D4, r²SCAN+rVV10 and, in all but the dearest crystals, PBE0-D4 are single points on those structures. The compound is taken to stay this crystal and to evaporate whole: melting, other crystal forms, the loss of a ligand and decomposition weren't calculated, so a value doesn't show that it can be sublimed. Each molecule is in a cube that keeps it over 9 Å from its images, with a dipole correction. The crystal's k-mesh is 2×2×1 for its energies, in a primitive cell of 7.8×8.0×14.9 Å. PBE0's exact exchange is cut off at 7 Å in both phases. No larger or smaller molecule was tried in the vapour. Every method shares rev-vdW-DF2's harmonic vibrations. The crystal has no thermal expansion or disorder, which overstates the entropy of sublimation and the pressure. The gas is ideal, with one conformer and any mirror image. Above its melting point the real pressure is the liquid's, which is lower. The vibrations come from finite differences, of 0.007 Å in the gas and 0.007 Å in the crystal, in a cell of 160 atoms at one k-point, with Phonopy and no dipole–dipole correction. Imaginary modes count as real, and none as under 8 cm⁻¹. By our own approximation, each group that can turn has a weak further spring, so that its entropy tends to a free rotor's and doesn't grow without limit.", "known_errors": ["In a check against measurements, rev-vdW-DF2 met our marks for enthalpies and temperatures, but missed our mark for changes between like compounds. They're mostly halides, carbonyls, cyclopentadienyls and β-diketonates, with no amide or alkoxide. Some vibrations, single points and gases' shapes were redone after its first scores.", "On 69 measured crystals the enthalpy's mean error was 13% in rev-vdW-DF2, 13% in r²SCAN-D4, 19% in r²SCAN+rVV10 and 11% in PBE0-D4, with biases of +8%, +3%, +17% and +3%. Part of that is the measurements', as two of one compound differ by 13% on average, in the 39 that have several. In rev-vdW-DF2 the change between 92 like pairs was off by 14 kJ/mol (81% of its mean size), with the right sign in 40 of the 53 changes of 10 kJ/mol or more.", "On 29, the kelvins at which a measured pressure is reached were off by 8%, 12%, 8% and 12%, in that order of methods, and the pressures by a mean 1.0, 1.6, 1.0 and 1.7 powers of ten. For the 16 metal-organics, hypothetical packings included, log10 of the calculated pressure over the measured one averaged +1.2, +1.9, +0.1 and +2.4, and 9 M(acac)3's entropies of sublimation were 12 to 20% too high, which r²SCAN+rVV10's high enthalpies offset.", "Hypothetical packings were off by 24% in 25 enthalpies and 15% in 6 temperatures, in rev-vdW-DF2. The worst temperature, ZrBr4's, was off by -44%.", "A second DFT program, our DFT code, repeated 44 early crystals' static energies on the same structures. It differed by a mean 1.5% in r²SCAN+rVV10, but was always lower in rev-vdW-DF2: by 4 to 7% for compounds with carbon, and by up to 18% for halides.", "In small crystals, 680 eV (six tested) or finer grids (five) moved the static energies by 0.6% at most. Another 3 Å on the least vacuum and the mesh's least repeat (eleven) moved them by up to 0.3%, or 2% in SbI3. A larger cell for the vibrations moved six crystals' entropies by up to 1.6%, and their lowest optical modes by up to 7%, but in 39 whose first cell had forces of over 0.04 eV/Å it moved the entropy by up to 6%, and in 17 of those a low mode by 10 to 58%. ", "For a random 30 early molecules of over 35 atoms, a longer search of the gas's shapes, from another seed, gained at most 0.6 kJ/mol (0.3% of the static energy). "], "spin": {"net_unpaired_electrons": "0", "about": "No other spin of the crystal's own molecule was calculated."}, "sublimation": [{"change": "C2H9B3Cl2N4, crystal → C2H9B3Cl2N4, gas", "static_energy_kJ_per_mol": {"rev-vdW-DF2": 99.7, "r²SCAN-D4": 92.4, "r²SCAN+rVV10": 102.8, "PBE0-D4": 90.1, "range": "12.7 kJ/mol, 13% of their mean size"}, "enthalpy_at_298_K_kJ_per_mol": {"rev-vdW-DF2": 94.2, "r²SCAN-D4": 87.0, "r²SCAN+rVV10": 97.3, "PBE0-D4": 84.7, "range": "12.6 kJ/mol, 14% of their mean size"}, "entropy_at_298_K_and_1_bar_J_per_mol_K": 204, "zero_point_change_kJ_per_mol": -3.0}], "vapour_pressure_over_the_crystal": {"°C": [25, 50, 100, 150], "log10_Pa": {"r²SCAN-D4": [1.6, 3.5, 4.9], "r²SCAN+rVV10": [-1.4, -0.1, 2.0, 3.6], "PBE0-D4": [0.8, 2.0, 3.8, 5.1]}, "K_at_which_it_is_133_Pa_(1_Torr)": {"rev-vdW-DF2": 364, "r²SCAN-D4": 336, "r²SCAN+rVV10": 376, "PBE0-D4": 327, "range": "49 K, 14% of their mean size"}}, "parts_of_the_first_static_energy_kJ_per_mol": {"parting_the_rigid_molecules_in_rev-vdW-DF2": 101.5, "their_relaxing_in_the_gas_in_rev-vdW-DF2": -1.8, "the_D4_term_of_r²SCAN-D4": 48.4, "the_D4_term_of_PBE0-D4": 86.9}, "in_rev-vdW-DF2": {"mean_bonds_Å": {"measured": {"B–Cl": 1.799, "B–N": 1.42}, "relaxed_crystal": {"B–Cl": 1.802, "B–N": 1.431}, "gas": {"B–Cl": 1.785, "B–N": 1.432}}, "crystal": {"density_g_per_cm3": 1.474, "short_contacts_between_molecules_Å": {"Cl···H": 2.43, "B···B": 3.35, "C···C": 3.23}, "lowest_optical_modes_at_Γ_cm-1": "33 34 37 38 42 48 50 55 55 57 58 59", "space_group": "P-1", "hall_symbol": "-P 1", "cell_Å_and_degrees": [7.796, 8.04, 14.727, 75.502, 76.419, 89.669], "fractional_sites": "Cl 0.4750 0.9078 0.8687; Cl 0.3286 0.6199 0.2654; Cl 0.8022 0.8952 0.6422; Cl 0.7705 0.3295 0.2884; N 0.3840 0.7454 0.0662; N 0.3007 0.5856 0.9593; N 0.2326 0.4583 0.1349; N 0.1526 0.2880 0.0265; N 0.7659 0.1262 0.4724; N 0.5183 0.1005 0.6147; N 0.5040 0.2941 0.4584; N 0.2474 0.2698 0.6031; C 0.0682 0.1420 0.1044; C 0.1495 0.2633 0.9325; C 0.1506 0.1929 0.7020; C 0.1401 0.3845 0.5496; B 0.3797 0.7330 0.9719; B 0.3129 0.6049 0.1479; B 0.2249 0.4388 0.0400; B 0.6861 0.0521 0.5720; B 0.6715 0.2449 0.4154; B 0.4172 0.2236 0.5603; H 0.4417 0.8511 0.0760; H 0.2992 0.5834 0.8907; H 0.1866 0.3597 0.1945; H 0.0696 0.1604 0.1755; H 0.1359 0.0227 0.0973; H 0.9285 0.1214 0.1033; H 0.2324 0.3619 0.8730; H 0.0134 0.2655 0.9218; H 0.2008 0.1373 0.9259; H 0.8872 0.0918 0.4411; H 0.4663 0.0443 0.6860; H 0.4403 0.3768 0.4145; H 0.2321 0.1084 0.7434; H 0.0318 0.1162 0.7039; H 0.1056 0.2944 0.7394; H 0.2193 0.4629 0.4803; H 0.0335 0.3122 0.5348; H 0.0765 0.4735 0.5920"}, "gas": {"C2H9B3Cl2N4": {"search": "The learned potential OrbMol-v2 relaxed 16 shaken starts, with any groups turned, and no other isomer tried. DFT relaxed the shape that it has in the crystal's start, and the potential's lowest. They ended within 0.3 kJ/mol.", "dipole_D": 3.7, "symmetry_within_0.3_Å": {"symmetry_number": 2}, "lowest_modes_cm-1": "4 59 92 116 121 144 158 168 260 304 324 364", "structure_Å": "Cl -1.328 0.110 -3.047; Cl -1.328 2.193 2.119; N -1.196 1.037 -0.418; N 0.362 -0.768 -1.011; N 0.357 0.144 1.263; N 1.973 -1.710 0.690; C 2.532 -1.815 2.026; C 2.606 -2.639 -0.230; B -0.675 0.125 -1.386; B -0.678 1.048 0.913; B 0.933 -0.809 0.326; H -1.938 1.680 -0.677; H 0.694 -1.408 -1.725; H 0.706 0.194 2.215; H 2.013 -1.163 2.738; H 3.604 -1.543 2.034; H 2.449 -2.850 2.405; H 2.233 -2.519 -1.254; H 2.429 -3.688 0.075; H 3.700 -2.480 -0.256"}}}, "doubts": ["Some of these results are doubtful; see the notes after them."], "notes_on_the_results": {"doubts": ["Free C2H9B3Cl2N4 has 1 mode under 15 cm⁻¹ in size. Unless it's only a group's turning, such a mode swings too far in the harmonic model, and each may overstate the pressure two to four times."]}, "run_times": ["r²SCAN single point on a molecule, to choose its spin, in VASP (20 atoms): 71 s on 16 vCPUs (Intel Xeon).", "rev-vdW-DF2 relaxation of a crystal and its cell in VASP (80 atoms): 540 s on 16 vCPUs (AMD EPYC).", "rev-vdW-DF2 force constants of a crystal by finite differences in VASP, 3 runs (160 atoms): 4,470 to 5,249 s each on 16 vCPUs (AMD EPYC, Intel Xeon).", "phonons and free energies from the force constants, in Phonopy (80 atoms): 5 s on 4 vCPUs (AMD EPYC).", "single points on a crystal, up to r²SCAN+rVV10, in VASP (80 atoms): 187 s on 16 vCPUs (Intel Xeon).", "single points on a crystal, up to PBE0, in VASP (80 atoms): 989 s on 16 vCPUs (AMD EPYC).", "rev-vdW-DF2 single point on a molecule in its crystal's shape, in VASP, 2 runs (20 atoms): 78 to 86 s each on 16 vCPUs (AMD EPYC, Intel Xeon).", "a search of a molecule's shapes, with the learned potential OrbMol-v2 (20 atoms): 25 s on 8 vCPUs (AMD EPYC).", "rev-vdW-DF2 relaxation of a molecule in VASP, 2 runs (20 atoms): 222 to 247 s each on 16 vCPUs (AMD EPYC, Intel Xeon).", "rev-vdW-DF2 force constants of a molecule by finite differences in VASP, 2 runs (20 atoms): 718 to 919 s each on 16 vCPUs (AMD EPYC).", "single points on a molecule, up to r²SCAN+rVV10, in VASP (20 atoms): 178 s on 16 vCPUs (AMD EPYC).", "single points on a molecule, up to PBE0, in VASP (20 atoms): 91 s on 16 vCPUs (AMD EPYC)."]}